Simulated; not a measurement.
{"formula": "La7YAl8O24", "space_group": "Pm-3m", "property": "spin–orbit splittings at the band edges", "method": {"name": "r²SCAN with spin–orbit coupling", "program": "dft", "known_error": "In our tests on 11 semiconductors with no atom heavier than tellurium, r²SCAN's split-off energies were typically 5% under the measured ones (in Carrier and Wei, arXiv:cond-mat/0403409), while its gaps are usually too narrow, and its spin splittings have had only one test against measurement (Sakano et al., arXiv:1205.3005)."}, "notes": ["The bands, and so the gap, were made self-consistent with spin–orbit coupling, with no atom moved.", "The crystal has an inversion, which with time reversal keeps every level twofold, so no band's spins are split.", "But for a few atoms, the crystal's cell is nearly 8 copies of a smaller one. The smaller cell's bands and phonon branches are folded into this one's zone, so a gap may be direct, or a state or mode lie at Γ, only by that folding.", "The remaining notes are on the crystal's structure and ground state.", "The gap in r²SCAN is typically 20 to 30% too narrow, by our tests."], "structure": {"cell": {"a": 7.549}, "sites": [["La", "1a", 0, 0, 0], ["La", "3c", 0, 0.5, 0.5], ["La", "3d", 0.5, 0, 0], ["Y", "1b", 0.5, 0.5, 0.5], ["Al", "8g", 0.2514, 0.2514, 0.2514], ["O", "12i", 0, 0.2506, 0.2506], ["O", "12j", 0.5, 0.253, 0.253]], "relaxed_in": "r²SCAN", "starting_structure": "a calculated one from the Materials Project"}, "values": {"r²SCAN_gap_without_the_coupling_eV": 3.93, "r²SCAN_gap_with_the_coupling_eV": 3.92, "valence_top_at": "Γ", "conduction_bottom_at": "Γ", "valence_spin_splitting_meV": 0, "valence_spin_splitting_coefficient_α_eV_Å": 0, "conduction_spin_splitting_meV": 0, "conduction_spin_splitting_coefficient_α_eV_Å": 0}, "ground_state": {"method": "r²SCAN", "program": "dft", "energy_above_hull_meV_per_atom": 20, "magnetic_order": "none"}, "notes_on_the_results": {"notes": ["Without the coupling, the valence edge at Γ is a threefold level. With it, the second pair of levels there lies under 1 meV lower than the first, and the third 19 meV lower. The closest fit to one threefold level has a split-off energy of 19 meV. That doesn't count as a value, since without the coupling another level lies only 52 meV beyond it, and may be among those pairs.", "Without the coupling, the conduction edge isn't a threefold level that lies clear of the other bands, so it gets no split-off energy."]}, "run_times": {"this_property": ["r²SCAN+SOC single point with band energies (40 atoms, 3×3×3 k-mesh, with a search for the band edges over many further k-points): 26 s on 16 vCPUs (AMD EPYC)."]}}